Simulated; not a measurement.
{"formula": "Nb2MoO8", "space_group": "P1", "property": "point defect", "of": {"defect": "Tm on Nb's site", "site": ["Nb", "1a", 0.3686, 0.1323, 0.2625]}, "method": {"name": "r²SCAN supercell at one k-point, searched from several starting structures in PBEsol, relaxed in VASP, given its energies by single points in our DFT code, corrected for its size, and set against HSE06's band edges, with the 4f electrons of Tm held in the core, as many as Tm³⁺ has", "program": "VASP 6.6.1 for the supercells' structures, with our DFT code for their energies, our DFT code for the band edges and the permittivity, and pydefect 0.10.1 for the correction", "known_error": "This sort of defect wasn't checked systematically, but donors' levels deeper than 0.1 eV were 0.4 eV from measured ones on average, and anion vacancies' 0.6 eV; any level at which the 4f shell of Tm gains or loses an electron is missing, and so is any charge that needs one; formation energies were 0.5 eV off for Schottky and Frenkel pairs, nearly all in halides, and a like calculation of neutral oxygen vacancies was 0.8 eV off. All those tests but the oxygen vacancies' had VASP's energies for the supercells, and not our DFT code's. The cells weren't relaxed again in our DFT code, which would usually change the energies only slightly."}, "notes": ["The 4f electrons of Tm are held in the core, so any band edge, level or trapping that they would bring is left out.", "O₂ is taken as no richer than at 1000 K and 1 bar, and all else is at 0 K.", "The remaining notes are on the crystal's structure and ground state.", "The gap in r²SCAN is typically 20 to 30% too narrow, by our tests."], "caution": "Some of these results are doubtful; see the notes after them.", "structure": {"cell": {"a": 3.855, "b": 3.982, "c": 10.274, "alpha": 89.59, "beta": 79.19, "gamma": 89.85}, "sites": [["Nb", "1a", 0, 0, 0], ["Nb", "1a", 0.3686, 0.1323, 0.2625], ["Mo", "1a", 0.2764, 0.1532, 0.6317], ["O", "1a", 0.1059, 0.0658, 0.8135], ["O", "1a", 0.238, 0.5828, 0.6315], ["O", "1a", 0.2877, 0.0742, 0.4492], ["O", "1a", 0.3681, 0.5784, 0.2603], ["O", "1a", 0.4761, 0.0607, 0.0486], ["O", "1a", 0.7226, 0.0939, 0.6315], ["O", "1a", 0.8936, 0.072, 0.2135], ["O", "1a", 0.9983, 0.5542, 0.0014]], "relaxed_in": "r²SCAN", "starting_structure": "a calculated one from the Alexandria database"}, "values": {"host_band_gap_eV": 3.29, "stable_charges": null, "transition_levels": [{"charges": "+2/+1", "above_valence_band_eV": 0.5, "below_conduction_band_eV": 2.79}, {"charges": "+1/0", "above_valence_band_eV": null, "below_conduction_band_eV": null}, {"charges": "0/-2", "above_valence_band_eV": null, "below_conduction_band_eV": null}], "formation_energy_with_fermi_level_at_valence_band_top_eV": {"+2": 1.95, "+1": 2.45, "0": null, "-2": 6.58}, "formation_energy_with_fermi_level_in_mid_gap_eV": null, "growth_for_these_energies": {"favours_the_defect": "most", "chemical_potentials_from_elements_at_0_K_eV": {"Tm": -9.39, "Nb": -7.4}, "in_equilibrium_with": ["the phases into which the crystal would decompose, in its place", "O₂ gas at 1000 K and 1 bar", "solid MoO₃ from the Materials Project", "solid Nb₁₂MoO₃₃ (structure by analogy)", "solid Tm₂Mo₄O₁₅ from the Materials Project"]}, "unpaired_electrons_outside_4f_shells": {"+2": 0, "+1": 1, "0": 0, "-2": 0}}, "ground_state": {"method": "r²SCAN", "program": "our DFT code", "energy_above_hull_meV_per_atom": 14, "magnetic_order": "none"}, "notes_on_the_results": {"notes": ["Charges from +2 to −2 were calculated, in a supercell of 88 atoms whose images lie 11.1 Å apart. There, at one mean-value k-point, away from Γ, VASP relaxed 20 defect structures with PBEsol, and then, with r²SCAN, the best at each charge that the defect held. A relaxation stops, often at its first step in the second functional, once it is predicted to gain under 4 meV more in the first or 8 meV in the second, and that gain is counted. One that runs out of steps may have up to 50 meV left. The size correction (after Kumagai and Oba) uses a static permittivity of 11 to 36 by axis. Of two sites it is on the one that is lowest at a charge of −2, by 0.10 eV in PBEsol. Its other charges were started only there, and on another site its levels may differ.", "Aligned by the mean electrostatic potential, HSE06's valence-band top lies 0.69 eV below r²SCAN's, and its conduction-band bottom 0.30 eV above r²SCAN's, whose gap is 2.30 eV with the supercell's settings. Unless it is said below, a deep level stays put while those edges move, so its depth changes by that edge's shift.", "The formation energies and levels are from single points in our DFT code with r²SCAN, at the same k-point, on the structures that VASP relaxed: the perfect cell's and the defect's at charges of +2, +1, 0, −1 and −2, and also as the trapped hole distorts it. The elements' energies are our DFT code's too, as the chemical potentials are. The structures, the spins, the orbitals that decide which states count and the relaxation that follows a capture are VASP's. So are r²SCAN's own gap and band edges above, and the energy by which the perfect crystal traps a carrier, which therefore compares only roughly with the energies here. Our DFT code holds the 4f electrons of Tm in the core too, with an f projector that was set by agreement with VASP.", "At a charge of −2, it has 6 O at 2.07 to 2.30 Å, where Nb had 6 O at 1.78 to 2.21 Å. At a charge of +1, with one unpaired electron and 86% of the atoms' spin on two O, it has 6 O at 2.03 to 2.31 Å, where Nb had 6 O at 1.78 to 2.21 Å, and lies 0.4 Å off the site, and one O atom has moved 1.6 Å off its site, and two O have formed a bond of 1.35 Å. At a charge of +2, it has 5 O at 2.03 to 2.23 Å, where Nb had 6 O at 1.78 to 2.21 Å (of which 1 O is now 2.89 Å away), and lies 0.4 Å off the site, and one O atom has moved 1.7 Å off its site, and two O have formed a bond of 1.43 Å.", "At a charge of 0 it or the atoms near it can rearrange, but the best such structure that was found misses being stable by 0.34 eV where it comes nearest: it has 6 O at 2.09 to 2.25 Å, where Nb had 6 O at 1.78 to 2.21 Å, and lies 0.3 Å off the site, and 2 O atoms have moved 1.1 Å off their sites, and two O have formed a bond of 1.48 Å.", "These energies put the crystal 14 meV per atom above its competing phases of other formulas, which is within the functional's error, so it is taken as level with them, which narrows the chemical potentials' range or fixes them.", "The following capture's numbers are only for information, and aren't settled, since the energy of one of its two charges isn't. At a charge of 0 the defect can capture a hole from the valence-band top, which frees 1.71 eV. The atoms then move, by 6.5 amu^½ Å in mass-weighted distance, and give 1.14 eV to phonons, so the emission peaks at 0.58 eV. Of that relaxation, 0.23 eV is the correction for the cell's size, mostly for the ions' polarisation beyond it. The motion and its forces are only those within the cell. By the forces that set off that motion, the phonons' mean energy is 30 meV, and so the Huang–Rhys factor is 37. That makes the band 0.44 eV wide at half its height in the cold, and 0.60 eV at 300 K. The two states' parabolas cross 0.07 eV up, which is the classical barrier to capture without light. Any error in HSE06's gap passes into these energies. This capture is at the level (+1/0), 1.71 eV above the valence-band top and 1.58 eV below the conduction-band bottom. That isn't among the levels above, since the state at a charge of 0 misses being stable by 0.34 eV where it comes nearest. In that state, it has 6 O at 2.09 to 2.25 Å, where Nb had 6 O at 1.78 to 2.21 Å, and lies 0.3 Å off the site, and 2 O atoms have moved 1.1 Å off their sites, and two O have formed a bond of 1.48 Å.", "The closed shell at a charge of 0 came out unstable beside a stable open one, from whose structure it wasn't started. So a lower form or spin of it may have been missed, and its energy and levels aren't settled. That charge may be the lowest in mid-gap, so the energy there isn't settled.", "These numbers aren't settled, and are only for information. The charges that came out stable are +2, +1 and −2. With the Fermi level at the valence-band top, the formation energy came out at 4.16 eV at a charge of 0. Counted from the valence-band top, the runs put the level (+1/−2) at 1.38 eV. In mid-gap the formation energy came out at 3.29 eV.", "With the Fermi level at the valence-band top, the formation energy is 5.44 eV at a charge of −1. By these runs that charge is never stable.", "The level (+2/+1) lies inside r²SCAN's own valence band, and would leave the gap if it moved with that edge to HSE06's. By this method, the last hole at a charge of +2 is bound hardly more deeply, if at all, than one that traps itself in the perfect crystal, which gains 0.41 eV with its self-interaction avoided. So it may belong or pass to the host, and that charge may not be stable. This Tm has no valence electron left to give once the defect's charge is −2, so at +2 the further holes are on the host's atoms. Only the nearest neighbours are listed, so longer bonds may be left out. In such a compound of Mo and Nb, HSE06's gap may be too wide as well as too narrow, and the levels' depths err with it. The edges' error also passes into the formation energies of charged states, and of those with a shallow or localised carrier."]}, "run_times": {"this_property": ["Our DFT code, r²SCAN single point (11 atoms, 60 k-points): 9 s on 4 vCPUs (AMD EPYC).", "Our DFT code, HSE06 single point with band energies (11 atoms, 60 k-points, bands at 4 k-points): 82 s on 16 vCPUs (AMD EPYC).", "Our DFT code, r²SCAN single point with band energies (11 atoms, 128 k-points, bands at 4 k-points): 18 s on 4 vCPUs (AMD EPYC).", "Our DFT code, r²SCAN DFPT Γ-point phonons, permittivity and Born charges with their ground state (11 atoms, 112 k-points, further k-points of its own for the field's response): 43 s on 16 vCPUs (AMD EPYC).", "pydefect, finite-size charge corrections, 34 runs: 2 to 6 s each on 4 vCPUs, summing to 2.0 min.", "Our DFT code, r²SCAN single point, 6 runs (88 atoms, 1 k-point): from 28 s to 55 s (spin-polarised, charged cell) on 16 vCPUs (Intel Xeon), summing to 3.8 min.", "Our DFT code, r²SCAN single point (88 atoms, 1 k-point): 46 s on 4 vCPUs (Intel Xeon).", "Our DFT code, r²SCAN single point with band energies (11 atoms, 128 k-points, bands at 18 k-points): 39 s on 4 vCPUs (Intel Xeon).", "Its runs, timed or not, include those on the perfect crystal, and any on an element, but not those behind its hull of competing phases."]}}